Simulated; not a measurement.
{"formula": "V2Se3", "space_group": "P-1", "property": "Bader charges", "method": {"name": "r²SCAN, with Bader's analysis of the density", "program": "our DFT code", "known_error": "In our tests on over 100 crystals, our DFT code's and VASP's mean charges of an element differed by 0.01 e in the median, and by about 0.3 e at most, in perchlorates, where our DFT code's match a calculation with all the electrons."}, "notes": ["A Bader charge is not an oxidation state: in a salt it's usually smaller, and in an alloy it also counts how the atoms share the space.", "Our own script averages the atoms' charges, and gives any maximum of the density on a bond between two like atoms of a non-metal or metalloid to those atoms.", "Electrons between the atoms, as in an electride, count as an atom's unless the density has a maximum there.", "The remaining notes are on the crystal's structure and ground state.", "Without a U, r²SCAN can turn an insulating sulfide or selenide with moments into a metal, as r²SCAN did GaV₄S₈ in our tests, though most such metals had no gap in HSE06 either.", "r²SCAN can give a metal moments that are too large, or that the real one lacks, and can choose the wrong order.", "r²SCAN's large moments on V made several metals' volumes over 5% too large in our tests."], "structure": {"cell": {"a": 6.207, "b": 6.282, "c": 6.861, "alpha": 63.46, "beta": 65.14, "gamma": 62.15}, "sites": [["V", "1a", 0, 0, 0], ["V", "1h", 0.5, 0.5, 0.5], ["V", "2i", 0.2039, 0.1752, 0.4804], ["Se", "2i", 0.0881, 0.4156, 0.7428], ["Se", "2i", 0.2276, 0.911, 0.2726], ["Se", "2i", 0.4035, 0.7483, 0.7624]], "relaxed_in": "r²SCAN", "starting_structure": "a calculated one from the Open Quantum Materials Database"}, "values": {"mean_charges_e": {"V": 1.37, "Se": -0.91}, "mean_basin_volumes_Å3": {"V": 10.6, "Se": 26.9}}, "ground_state": {"method": "r²SCAN", "program": "our DFT code", "energy_above_hull_meV_per_atom": 22, "magnetic_order": "ferromagnetic"}, "notes_on_the_results": {"notes": ["The remaining notes are on the crystal's structure and ground state.", "The crystal's relaxation began in space group R-3 with 10 atoms in the primitive cell, and didn't keep that symmetry.", "Another structure of this formula, one built by analogy in space group P-1 too but with its atoms arranged differently, lies 18 meV per atom below the crystal."]}, "run_times": {"this_property": ["Our DFT code, r²SCAN single point with Bader charges (40 atoms, 112 k-points, spin-polarised): 24 min on 16 vCPUs (AMD EPYC)."]}}